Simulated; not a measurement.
{"material": "amorphous Al₅₂Mg₂₄Zr₂₄ oxide", "family": "silicate glasses and oxynitrides", "design": {"base": "Al", "second": "Mg", "second_percent": 24, "third": "Zr", "third_percent": 24, "fourth": null, "fourth_percent": 0, "nitrogen": 0}, "nominal_atomic_percent": {"Al": 20.8, "Mg": 9.6, "O": 60.0, "Zr": 9.6}, "method": "The learned potential PET-MAD-S 1.6 cooled 6 melts of about 102 atoms (starting temperature 3600 to 4300 K) at 78 to 94 K/ps, with its pressure corrected to DFT's, to 45% of their starting temperature, and then to 300 K in a few ps. r²SCAN+rVV10 then relaxed each glass's atoms and volume at 0 K. Springs kept the hot anions from pairing. So fast a quench leaves more disorder than a real glass has, and the composition may really crystallise or unmix. VASP then calculated the cells in r²SCAN+rVV10 at one k-point, without spin. A cell counts as relaxed if no force is over 0.15 eV/Å. A learned potential proposes how the ions follow a strain or a field, and directions in which it slides are pinned. That can leave one cell's modulus a fifth too high. The moduli are Voigt's averages, an upper bound. Neighbours are counted within 1.32 times the cation's usual distance to its three nearest anions, and their means are over the cations. The mean bond length averages each kind of bond's median. The formation energy is from the elements' crystals and molecules, whose runs had their own cutoff and k-meshes, with no correction. The electrons' responses are plain r²SCAN's. The spectrum is of independent electrons on a finer mesh, with the empty bands raised by HSE06's shift. Tauc's line is fitted where α is 30,000 to 200,000 per cm, and no gap is given where it ends well below the cells' lowest transitions. The index is at 633 nm, from ε∞ in a finite field, with that spectrum's dispersion.", "check_against_measurements": {"summary": "Against measurements on dense films and bulk glasses of oxides and oxynitrides, this method's mean error, and its root-mean-square error in a change, were: density 1% low and 5% (45 cases); Young's modulus 18% low and 21% (29 cases); index 1% high and 3% (34 cases); dielectric constant κ 3% low and 37% (76 cases); Tauc gap 13% low and 23% (31 cases, and 1 with no value). Over amorphous materials of all sorts, they were 1% high and 2% for 50 bond lengths, and 1% high and 13% for 53 coordination numbers. No formation energy or thermal conductivity was compared.", "properties": {"density": {"bar": "met", "least_change_taken_as_resolved": "12%"}, "Young's modulus": {"bar": "missed, with an error in a change of 21% (23% among films), against a bar of 11% and 64% for predicting no change", "least_change_taken_as_resolved": "26%"}, "refractive index": {"bar": "missed, with an error in a change of 4.1% among films, against a bar of 3.5% and 19% for predicting no change", "least_change_taken_as_resolved": "7%"}, "dielectric constant κ": {"bar": "missed, with an error in a change of 37% (45% among films), against a bar of 15% and 90% for predicting no change", "least_change_taken_as_resolved": "57%"}, "Tauc gap": {"bar": "missed, with an error in a change of 23%, against a bar of 9% and 39% for predicting no change", "least_change_taken_as_resolved": "26%"}, "mean bond length": {"bar": "missed, with an error in a change of 2.7% among films, against a bar of 2% and 22% for predicting no change", "least_change_taken_as_resolved": "4%"}, "mean coordination number": {"bar": "missed, with an error in a change of 13% (15% among films), against a bar of 10% and 69% for predicting no change", "least_change_taken_as_resolved": "17%"}}}, "density_g_per_cm3": {"mean": 3.858, "standard_error": 0.037, "cells": 6}, "youngs_modulus_gpa": {"mean": 149.682, "standard_error": 4.155, "cells": 6}, "refractive_index": {"mean": 1.84, "standard_error": 0.007, "cells": 4}, "static_dielectric_constant": {"mean": 13.805, "standard_error": 0.25, "cells": 4}, "tauc_gap_ev": {"mean": 5.479, "standard_error": 0.043, "cells": 4}, "mean_coordination": {"mean": 5.13, "standard_error": 0.044, "cells": 6}, "mean_bond_length_angstrom": {"mean": 1.957, "standard_error": 0.005, "cells": 6}, "formation_energy_ev_per_atom": {"mean": -3.279, "standard_error": 0.005, "cells": 6}, "reuss_lower_bound_on_youngs_modulus_gpa": 142.592, "neighbours": {"Al": {"O": {"number": 4.523, "median_distance_angstrom": 1.8}}, "Mg": {"O": {"number": 5.136, "median_distance_angstrom": 2.046}}, "O": {"Al": {"number": 1.569, "median_distance_angstrom": 1.8}, "Mg": {"number": 0.821, "median_distance_angstrom": 2.046}, "Zr": {"number": 1.03, "median_distance_angstrom": 2.125}}, "Zr": {"O": {"number": 6.441, "median_distance_angstrom": 2.125}}}, "spectrum": {"note": "Near and below the gap it includes the defect states that so fast a quench leaves.", "photon_energy_ev": [4.5, 5.0, 5.5, 6.0, 6.5, 7.0, 7.5, 8.0, 8.5], "epsilon_2": [0.0, 0.001, 0.047, 0.259, 0.859, 1.721, 2.368, 2.853, 3.062]}, "notes_on_the_results": {"remarks": ["HSE06's highest filled and lowest empty levels at Γ, which may be a defect's, lie 5.12, 4.93, 5.14, 5.43 eV apart in the cells. It puts the six levels on each side of the gap 1.19 eV further apart, on average, than r²SCAN does.", "Tauc's line is fitted to the cells' mean r²SCAN spectrum of independent electrons, raised by that much, where α is 30,000 to 200,000 cm⁻¹. α first reaches 10,000 cm⁻¹ at 5.75 eV and 100,000 cm⁻¹ at 6.40 eV.", "The cells' own indices are 1.821, 1.841, 1.842, 1.854, and those cells' mean density is 3.893 g/cm³."]}, "run_times": ["melt and quench on the learned potential PET-MAD-S 1.6 (with VASP's single points, to correct its pressure), 6 runs (98 to 105 atoms): 5,794 to 7,471 s each on 4 vCPUs (AMD EPYC).", "r²SCAN+rVV10 relaxation in VASP, 6 runs (98 to 105 atoms): 188 to 360 s each on 16 vCPUs (AMD EPYC, Intel Xeon).", "r²SCAN response to a field in VASP, 4 runs (98 to 105 atoms): 567 to 1,304 s each on 16 vCPUs (AMD EPYC, Intel Xeon).", "r²SCAN+rVV10 force constants in VASP, 4 runs (98 to 105 atoms): 478 to 838 s each on 16 vCPUs (AMD EPYC, Intel Xeon).", "r²SCAN+rVV10 elastic constants in VASP, 6 runs (98 to 105 atoms): 582 to 1,129 s each on 16 vCPUs (AMD EPYC, Intel Xeon).", "HSE06 levels in VASP, 4 runs (98 to 105 atoms): 107 to 226 s each on 16 vCPUs (AMD EPYC, Intel Xeon).", "r²SCAN optical spectrum in VASP, 4 runs (98 to 105 atoms): 330 to 720 s each on 16 vCPUs (AMD EPYC, Intel Xeon)."]}